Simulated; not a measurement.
{"title": "Surface group's replacement, on amorphous Si₂N₂O with 1.7 NH₂, 3.4 OH and 3.4 NH per nm²: aniline replaces a surface NH₂ with NHPh, releasing NH₃", "sort": "surface group's replacement", "process": "Steps of this sort occur in a surface's treatment before or during atomic layer deposition. These molecules and this surface are one of many combinations that were calculated for comparison, and need not be a working process.", "equation": "NH₂* + aniline → NHPh* + NH₃", "notation": "A star marks what is bound to the surface.", "surface": "amorphous Si₂N₂O with 1.7 NH₂, 3.4 OH and 3.4 NH per nm²", "molecules": ["aniline", "NH₃, ammonia"], "series": [{"series": "on several surfaces: aniline replaces a surface NH₂ with NHPh, releasing NH₃", "what_changes": "the surface", "here": "amorphous Si₂N₂O with 1.7 NH₂, 3.4 OH and 3.4 NH per nm²"}, {"series": "on amorphous Si₂N₂O with 1.7 NH₂, 3.4 OH and 3.4 NH per nm²: HY replaces a surface NH₂ with Y, releasing NH₃", "what_changes": "the molecule HY", "here": "aniline"}], "method": {"slab": "The slab was cut from a glass that learned NEP potentials quenched from the melt, and that r²SCAN+rVV10 relaxed to zero stress. Its lower part is held, and the cut bonds there are capped with H. The learned PET-MAD-S 1.6 annealed both the glass and the slab's top, and r²SCAN+rVV10 then chose among several forms. This is one patch of 1.2 nm² of one glass, whose sites differ from each other and from other patches'. Its top has tetrahedra that share an edge, which may be unusually reactive. For this record DFT relaxed all but the 43 held atoms of the slab's 115 (Si₃₅N₃₈H₂₄O₁₈), in a periodic cell of 10.92 by 10.79 Å at 90° (1.18 nm²) that is 27.5 Å high. Any DFT that went into making the slab beforehand, as for its lattice constants, was done in our DFT code, another plane-wave PAW code.", "dft": "Plane-wave PAW DFT in VASP 6.6.1, with a cutoff of 500 eV, the Γ point alone, Gaussian smearing of 0.01 eV and a dipole correction. Each gas is one molecule in a box, at the same cutoff. The PAW datasets are VASP's C_GW_new, H_GW, N_GW_new, O_GW_new and Si, whose projectors are applied in real space on slabs. Structures were converged on r²SCAN+rVV10's own forces, to 0.03 eV/Å unless a doubt says otherwise, by our optimiser, in which a learned potential only chooses the next point. Each energy is then a single point from a fresh start, with its total moment held at a whole number. Where a closed shell on a slab had orbitals that polarise easily, or a narrow gap, a start with opposed moments was tried too, and a triplet if that won, if the gap was narrow or, in r²SCAN+rVV10, if one atom had filled and empty levels close together. A molecule with a small gap was tried at other total moments. Other methods began from r²SCAN+rVV10's moments, and on a slab kept an open shell's total. The lowest state is given, and that search can miss a lower one. The values in HSE06-D3(BJ), rev-vdW-DF2 and RPBE are such single points on r²SCAN+rVV10's structures, and not those methods' own minima or saddles. RPBE has no dispersion term, so can put a state that dispersion binds, as it does a large adsorbed molecule, far too high. Short launches in RPBE start each run, seed its spins, and print the charges of r²SCAN+rVV10's orbitals, which they then hold still. Their energies and forces, of which VASP can warn, aren't used.", "search": "Paths were searched with the potential PET-MAD (PET-MAD-S 1.6, learned from r²SCAN without spin), with D3(BJ) added. From 2 choices of reacting atoms it relaxed 224 poses with the bonds half made, tried to climb from 32 of them to saddles, and drove the bonds from 20 other starts, and found 36 paths, repeats included. A second learned potential made 165 further searches for saddles and relaxed 200 poses of the adsorbed gas. 8 of the lowest paths were then tried in DFT. The record gives one that runs downhill from the gas if there is one, and otherwise the lowest, preferring those without side reactions. Each saddle has a negative curvature in DFT, and was followed down on both sides. A lower path, or another reaction altogether, may exist. Any barrier between the gas and the path's start wasn't searched for in DFT.", "zero_point_terms": "They are harmonic, from the vibrations of 12 atoms at and around the reacting bonds, with all the others held. Each is for r²SCAN+rVV10's own states, and needn't suit a method whose value is between others. None is given for a value whose free molecule isn't wholly among those atoms. DFT's are from central differences of 0.03 Å, which soften the turning of an X–H, so that a free H₂'s or HF's reads up to about 200i cm⁻¹. "}, "known_errors": ["This sort of step hasn't been checked against measurements. Where 17 of our saddles' energies from the gas were set against experiments, mostly for small molecules on silicon and metals, r²SCAN+rVV10 was off by 0.38 eV on average (70% of their mean size), and too low in 16. On the same structures the error was 0.30 eV (55%) in rev-vdW-DF2, 0.28 eV (51%) in RPBE. These checks, and any counts of repeated searches, are from calculations in our DFT code, another code. On our DFT code's structures for 81 cases, VASP's barriers and energies differed from that code's by a mean 0.016 eV in r²SCAN+rVV10 (1.4% of their mean size), by 0.009 eV or less in HSE06-D3(BJ) and RPBE (under 1%), and by 0.031 eV in rev-vdW-DF2 (3%). In the 38 quickest of 64 cases that were repeated whole, r²SCAN+rVV10's values differed by a median 0.013 eV (1%). But three of those searches ended with another path or site, and had values up to fourfold, or 1.5 eV, apart.", "In 97 random steps of this kind, searched with one potential, a second search with twice the tries found a path more than 0.1 eV lower, or one with no barrier, in 16, where barriers averaged 0.9 eV. Three slower ones hadn't ended, and neither search can find a mechanism that wasn't among its routes.", "In our DFT code, a finer k-mesh moved barriers and reaction energies by under 0.01 eV on average (under 1%), and by 0.17 eV at most.", "Energies are electronic ones, extrapolated to no smearing, with no zero-point, thermal or entropy terms and no spin–orbit coupling. They hold for this slab and coverage, and the slab's size wasn't varied for this case."], "doubts": ["Some of these results are doubtful; see the notes after them."], "reacting_bonds": {"site_and_mechanism": "in place of an NH₂ bonded to one Si, with the molecule's hydrogen going straight to the NH₂", "bonds_to_form": ["H123–N106", "Si76–N116"], "bonds_to_break": ["N116–H123"], "bonds_free_to_break_or_stay": ["Si76–N106"]}, "outcome": "Two saddles were found on the path.", "values": [{"quantity": "barrier", "definition": "The energy of saddle 1 less that of the adsorbed complex. It's the path's largest rise from a minimum to a later saddle. The path itself starts 0.95 eV above the latter, and no barrier between those two was calculated.", "eV": {"r²SCAN+rVV10": 1.6, "HSE06-D3(BJ)": 1.65, "rev-vdW-DF2": 1.54, "RPBE": 1.91}, "agreement": "The slab's 3 methods with dispersion span 0.11 eV, or 7% of r²SCAN+rVV10's value.", "zero_point_term_to_add_eV": {"r²SCAN+rVV10": -0.07}}, {"quantity": "saddle's energy from the gas", "definition": "The energy of saddle 1 less that of the reactants apart. It's negative where the saddle lies below the gas's level.", "eV": {"r²SCAN+rVV10": 0.73, "HSE06-D3(BJ)": 0.74, "rev-vdW-DF2": 0.75, "RPBE": 2.06}, "agreement": "The slab's 3 methods with dispersion agree on the sign, and span 0.02 eV, or 3% of r²SCAN+rVV10's value. RPBE, without dispersion, has the same sign as r²SCAN+rVV10."}, {"quantity": "reverse barrier", "definition": "The energy of saddle 1 less that of the path's end. It's the largest such rise on the way back from the path's end.", "eV": {"r²SCAN+rVV10": 1.38, "HSE06-D3(BJ)": 1.44, "rev-vdW-DF2": 1.34, "RPBE": 1.81}, "agreement": "The slab's 3 methods with dispersion span 0.10 eV, or 7% of r²SCAN+rVV10's value.", "zero_point_term_to_add_eV": {"r²SCAN+rVV10": -0.06}}, {"quantity": "largest rise", "definition": "Each method's own largest rise from one state to a later one, between the reactants and the products, among the states that it calculated. In r²SCAN+rVV10 it's from the adsorbed complex to saddle 1.", "eV": {"r²SCAN+rVV10": 1.6, "HSE06-D3(BJ)": 1.65, "rev-vdW-DF2": 1.54, "RPBE": 2.06}, "agreement": "The slab's 3 methods with dispersion span 0.11 eV, or 7% of r²SCAN+rVV10's value.", "zero_point_term_to_add_eV": {"r²SCAN+rVV10": -0.07}}, {"quantity": "adsorption energy", "definition": "The energy of the adsorbed complex less that of the reactants apart. It's negative where the gas binds, before it reacts. Only places near the reacting sites were searched.", "eV": {"r²SCAN+rVV10": -0.87, "HSE06-D3(BJ)": -0.92, "rev-vdW-DF2": -0.78, "RPBE": 0.15}, "agreement": "The slab's 3 methods with dispersion agree on the sign, and span 0.14 eV, or 16% of r²SCAN+rVV10's value. RPBE, without dispersion, has the opposite sign to r²SCAN+rVV10."}, {"quantity": "reaction energy", "definition": "The energy of the products apart less that of the reactants apart. It's negative where the step releases energy. The surface after was relaxed from this path's end, and may not be in its lowest form.", "eV": {"r²SCAN+rVV10": -0.24, "HSE06-D3(BJ)": -0.29, "rev-vdW-DF2": -0.2, "RPBE": 0.28}, "agreement": "The slab's 3 methods with dispersion agree on the sign, and span 0.09 eV, or 37% of r²SCAN+rVV10's value. RPBE, without dispersion, has the opposite sign to r²SCAN+rVV10."}, {"quantity": "reaction energy to the lowest product found", "definition": "The same equation's energy, to the lowest product of a separate search over sites and conformers, which a learned potential proposed and DFT relaxed. No path to that product was calculated. This case's series take this value. Its route or site, before it relaxed: in place of an NH₂ bonded to one Si, with the molecule's hydrogen going straight to the NH₂. In it Si84 is bonded to O78, O74, N77 and N116; N116 is bonded to H124, C117 and Si84.", "eV": {"r²SCAN+rVV10": -0.31, "HSE06-D3(BJ)": -0.38, "rev-vdW-DF2": -0.28, "RPBE": 0.26}, "agreement": "The slab's 3 methods with dispersion agree on the sign, and span 0.10 eV, or 32% of r²SCAN+rVV10's value. RPBE, without dispersion, has the opposite sign to r²SCAN+rVV10."}, {"quantity": "reaction energy before anything leaves", "definition": "The energy of the path's end less that of the reactants apart.", "eV": {"r²SCAN+rVV10": -0.65, "HSE06-D3(BJ)": -0.7, "rev-vdW-DF2": -0.59, "RPBE": 0.26}, "agreement": "The slab's 3 methods with dispersion agree on the sign, and span 0.11 eV, or 17% of r²SCAN+rVV10's value. RPBE, without dispersion, has the opposite sign to r²SCAN+rVV10."}, {"quantity": "desorption energy of what leaves", "definition": "The energy of the products apart less that of the path's end. It includes the surface's relaxation afterwards, and no barrier to it was searched for.", "eV": {"r²SCAN+rVV10": 0.41, "HSE06-D3(BJ)": 0.41, "rev-vdW-DF2": 0.39, "RPBE": 0.03}, "agreement": "The slab's 3 methods with dispersion agree on the sign, and span 0.02 eV, or 5% of r²SCAN+rVV10's value.", "zero_point_term_to_add_eV": {"r²SCAN+rVV10": -0.07}}], "rate_constants": {"about": "log₁₀ of rates in s⁻¹ over one saddle at one site, by harmonic transition-state theory. Each takes its method's energies, and r²SCAN+rVV10's quantum vibrations of the atoms that the zero-point terms cover, with those under 50 cm⁻¹ raised to that. The spread is that of the methods with dispersion. It isn't the whole error, since tunnelling, other paths, anharmonic motion and the other atoms' entropy are left out. None is given where a barrier is too low for the theory, or from a molecule that the method binds by under 3kT. They haven't been checked against measurements, and aren't rates of growth or etching.", "tables": [{"of": "From the adsorbed complex over saddle 1. The molecule can desorb instead, so this doesn't rank gases by how readily they react.", "rates": [{"celsius": 100, "log10_per_second": {"r²SCAN+rVV10": -8.7, "HSE06-D3(BJ)": -9.5, "rev-vdW-DF2": -7.9, "RPBE": null}, "spread_in_decades": 1.6}, {"celsius": 200, "log10_per_second": {"r²SCAN+rVV10": -4.4, "HSE06-D3(BJ)": -5.0, "rev-vdW-DF2": -3.8, "RPBE": null}, "spread_in_decades": 1.2}, {"celsius": 300, "log10_per_second": {"r²SCAN+rVV10": -1.6, "HSE06-D3(BJ)": -2.1, "rev-vdW-DF2": -1.1, "RPBE": null}, "spread_in_decades": 1.0}, {"celsius": 400, "log10_per_second": {"r²SCAN+rVV10": 0.3, "HSE06-D3(BJ)": -0.1, "rev-vdW-DF2": 0.8, "RPBE": null}, "spread_in_decades": 0.9}]}, {"of": "Backwards from the path's end over saddle 1. The molecule can desorb instead, so this doesn't rank gases by how readily they react.", "rates": [{"celsius": 100, "log10_per_second": {"r²SCAN+rVV10": -6.6, "HSE06-D3(BJ)": -7.3, "rev-vdW-DF2": -6.0, "RPBE": null}, "spread_in_decades": 1.3}, {"celsius": 200, "log10_per_second": {"r²SCAN+rVV10": -2.9, "HSE06-D3(BJ)": -3.5, "rev-vdW-DF2": -2.5, "RPBE": null}, "spread_in_decades": 1.0}, {"celsius": 300, "log10_per_second": {"r²SCAN+rVV10": -0.5, "HSE06-D3(BJ)": -1.0, "rev-vdW-DF2": -0.2, "RPBE": null}, "spread_in_decades": 0.8}, {"celsius": 400, "log10_per_second": {"r²SCAN+rVV10": 1.2, "HSE06-D3(BJ)": 0.7, "rev-vdW-DF2": 1.5, "RPBE": null}, "spread_in_decades": 0.8}]}]}, "notes": ["Where two minima follow each other on the path, the saddle between them wasn't located. They can differ in conformation or in bonding.", "HSE06-D3(BJ)'s exact exchange is on VASP's coarser grid (PRECFOCK = Fast). "], "states": {"about": "All of these are r²SCAN+rVV10's, unless a key names another method. An atom's number is its place in the cell, and a bonded neighbour is any atom within about 1.3 times the sum of the covalent radii, which at a saddle can be a mere contact. Energies count from the surface before the step, with any arriving gas far away. An imaginary wavenumber is from DFT's curvature along a direction that the optimiser's model gave, so its size is roughly a lower limit. Stiff vibrations are the harmonic ones above 1300 cm⁻¹, of the atoms around the reacting bonds alone. A slab's gap and edges are those of the whole thin slab at its k-points, surface states and underside included, so they aren't the material's own. Where a molecule has no bound empty level, its LUMO is a state of its box. The dipole is the whole cell's, and is positive where its positive end is on top. Bader's charges are left out where their basins were doubtful, and on a slab with covalent bonds between like atoms, where their signs can mislead. Hirshfeld's are on another scale, and are usually several times smaller. ", "in_order": [{"state": "the surface before the step", "is": "a minimum", "lengths_Å": {"Si76–N106": 1.7}, "stiff_vibrations_per_cm": [1577, 3510, 3598], "bonded_neighbours_Å": {"Si76": "O78 1.63, N106 1.70, N61 1.77, N70 1.77, Si57 2.39", "N106": "H107 1.01, H108 1.01, Si76 1.70"}, "hirshfeld_charges_e": {"Si76": 0.52, "N106": -0.29}, "gap_eV": {"r²SCAN+rVV10": 4.44, "HSE06-D3(BJ)": 5.19}, "band_edges_from_the_vacuum_eV": {"r²SCAN+rVV10": {"highest_filled": -5.58, "lowest_empty": -1.15}, "HSE06-D3(BJ)": {"highest_filled": -6.25, "lowest_empty": -1.06}}, "dipole_e_Å": -0.11}, {"state": "the arriving gas", "is": "a molecule of C₆H₇N", "lengths_Å": {"N116–H123": 1.01}, "stiff_vibrations_per_cm": [1361, 1371, 1644, 3534, 3636], "bonded_neighbours_Å": {"N116": "H124 1.01, H123 1.01, C117 1.39", "H123": "N116 1.01"}, "hirshfeld_charges_e": {"N116": -0.19, "H123": 0.12}, "homo_lumo_gap_eV": {"r²SCAN+rVV10": 4.28, "HSE06-D3(BJ)": 5.05}}, {"state": "the adsorbed complex", "is": "a minimum off the path, the lowest that was found with the gas whole, which may lie at another site", "energy_eV": -0.87, "lengths_Å": {"N116–H123": 1.01, "H124–N113": 2.07, "C120–H110": 2.2}, "stiff_vibrations_per_cm": [1378, 1405, 1561, 1665, 3387, 3522, 3539, 3618], "bonded_neighbours_Å": {"H110": "O109 0.97", "N113": "H114 1.01, H115 1.01, Si84 1.72", "N116": "H123 1.01, H124 1.02, C117 1.37", "C120": "H127 1.09, C119 1.39, C121 1.40", "H123": "N116 1.01", "H124": "N116 1.02"}, "hirshfeld_charges_e": {"H110": 0.13, "N113": -0.28, "N116": -0.18, "C120": -0.07, "H123": 0.1, "H124": 0.08}, "gap_eV": {"r²SCAN+rVV10": 3.97, "HSE06-D3(BJ)": 4.54}, "dipole_e_Å": -0.19}, {"state": "the path's start", "is": "a minimum", "energy_eV": 0.08, "lengths_Å": {"H123–N106": 2.37, "Si76–N116": 1.96, "N116–H123": 1.02, "Si76–N106": 1.79}}, {"state": "saddle 1", "is": "a saddle", "energy_eV": 0.73, "lengths_Å": {"H123–N106": 1.36, "Si76–N116": 1.89, "N116–H123": 1.25, "Si76–N106": 1.89}, "angles_deg": {"N116–H123–N106": 128, "Si76–N106–H123": 75, "H123–N116–Si76": 78, "N106–Si76–N116": 77}, "imaginary_wavenumber_per_cm": 1284, "stiff_vibrations_per_cm": [1357, 1558, 1643, 1786, 3382, 3413, 3533], "bonded_neighbours_Å": {"Si76": "O78 1.67, N61 1.78, N116 1.89, N106 1.89, N70 1.94, Si57 2.50", "N106": "H108 1.01, H107 1.02, Si76 1.89", "N116": "H124 1.02, H123 1.25, C117 1.43, Si76 1.89", "H123": "N116 1.25"}, "hirshfeld_charges_e": {"Si76": 0.49, "N106": -0.26, "N116": -0.14, "H123": 0.09}, "gap_eV": {"r²SCAN+rVV10": 4.11, "HSE06-D3(BJ)": 5.01}, "dipole_e_Å": 0.08}, {"state": "intermediate 1", "is": "a minimum", "energy_eV": -0.61, "lengths_Å": {"H123–N106": 1.02, "Si76–N116": 1.76, "N116–H123": 2.62, "Si76–N106": 2.01}}, {"state": "intermediate 2", "is": "a minimum", "energy_eV": -0.6, "lengths_Å": {"H123–N106": 1.02, "Si76–N116": 1.79, "N116–H123": 2.7, "Si76–N106": 2.03}}, {"state": "saddle 2", "is": "a saddle", "energy_eV": -0.35, "lengths_Å": {"H123–N106": 1.02, "Si76–N116": 1.74, "N116–H123": 3.48, "Si76–N106": 2.86}, "angles_deg": {"N116–H123–N106": 45, "Si76–N106–H123": 149, "H123–N116–Si76": 86, "N106–Si76–N116": 72}, "stiff_vibrations_per_cm": [1322, 1441, 1664, 1682, 3373, 3491, 3493, 3545], "bonded_neighbours_Å": {"Si76": "O78 1.63, N116 1.74, N61 1.77, N70 1.78, Si57 2.40", "N106": "H123 1.02, H108 1.02, H107 1.02", "N116": "H124 1.02, C117 1.41, Si76 1.74", "H123": "N106 1.02"}, "hirshfeld_charges_e": {"Si76": 0.52, "N106": -0.26, "N116": -0.2, "H123": 0.09}, "gap_eV": {"r²SCAN+rVV10": 4.34, "HSE06-D3(BJ)": 5.05}, "dipole_e_Å": -0.08}, {"state": "intermediate 3", "is": "a minimum", "energy_eV": -0.66, "lengths_Å": {"H123–N106": 1.02, "Si76–N116": 1.71, "N116–H123": 3.95, "Si76–N106": 4.47}}, {"state": "the path's end", "is": "a minimum", "energy_eV": -0.65, "lengths_Å": {"H123–N106": 1.02, "Si76–N116": 1.71, "N116–H123": 3.85, "Si76–N106": 4.41}, "stiff_vibrations_per_cm": [1348, 1472, 1660, 1681, 3312, 3414, 3514, 3549], "bonded_neighbours_Å": {"Si76": "O78 1.63, N116 1.71, N61 1.76, N70 1.77, Si57 2.38", "N106": "H107 1.02, H123 1.02, H108 1.02", "N116": "H124 1.03, C117 1.39, Si76 1.71", "H123": "N106 1.02"}, "hirshfeld_charges_e": {"Si76": 0.51, "N106": -0.26, "N116": -0.21, "H123": 0.09}, "gap_eV": {"r²SCAN+rVV10": 4.14, "HSE06-D3(BJ)": 4.82}, "dipole_e_Å": 0.05}, {"state": "the surface after the step", "is": "a minimum", "lengths_Å": {"Si76–N116": 1.71}, "stiff_vibrations_per_cm": [1347, 1437, 3520], "bonded_neighbours_Å": {"Si76": "O78 1.63, N116 1.71, N61 1.76, N70 1.77, Si57 2.38", "N116": "H124 1.01, C117 1.39, Si76 1.71"}, "hirshfeld_charges_e": {"Si76": 0.51, "N116": -0.21}, "gap_eV": {"r²SCAN+rVV10": 4.21, "HSE06-D3(BJ)": 4.99}, "band_edges_from_the_vacuum_eV": {"r²SCAN+rVV10": {"highest_filled": -5.51, "lowest_empty": -1.31}, "HSE06-D3(BJ)": {"highest_filled": -5.96, "lowest_empty": -0.97}}, "dipole_e_Å": -0.07}, {"state": "the leaving gas", "is": "a molecule of NH₃", "lengths_Å": {"H123–N106": 1.01}, "stiff_vibrations_per_cm": [1661, 1663, 3447, 3569, 3571], "bonded_neighbours_Å": {"N106": "H108 1.01, H107 1.01, H123 1.01", "H123": "N106 1.01"}, "hirshfeld_charges_e": {"N106": -0.3, "H123": 0.1}, "homo_lumo_gap_eV": {"r²SCAN+rVV10": 6.21, "HSE06-D3(BJ)": 6.75}}]}, "structures": {"about": "Positions in Å of the reacting groups and the atoms that hold them, with the vacuum along +z. The slab is periodic in its plane, so two bonded atoms may be printed a cell apart. The minima and saddles are r²SCAN+rVV10's.", "the path's start": "Si57 7.99 6.40 13.08; N61 9.02 5.16 13.77; N70 6.89 6.45 14.33; Si76 7.90 4.83 15.10; O78 6.53 3.89 14.96; N106 8.92 3.65 15.95; H107 8.41 3.15 16.68; H108 9.25 2.94 15.30; N116 8.10 5.93 16.70; C117 7.29 5.49 17.82; C118 7.89 4.89 18.92; C119 7.09 4.44 19.97; C120 5.71 4.59 19.91; C121 5.12 5.19 18.80; C122 5.91 5.64 17.74; H123 9.09 5.80 16.93; H124 7.93 6.93 16.51; H125 8.96 4.76 18.95; H126 7.55 3.97 20.83; H127 5.08 4.24 20.72; H128 4.04 5.28 18.72; H129 5.46 6.07 16.86", "saddle 1": "Si57 7.99 6.40 13.07; N61 9.01 5.17 13.79; N70 6.88 6.45 14.32; Si76 7.81 4.93 15.08; O78 6.52 3.87 14.90; N106 8.84 3.69 16.07; H107 8.26 3.05 16.62; H108 9.52 3.13 15.56; N116 8.18 5.86 16.68; C117 7.24 6.10 17.72; C118 7.66 6.75 18.88; C119 6.77 6.97 19.92; C120 5.45 6.53 19.82; C121 5.02 5.89 18.66; C122 5.91 5.68 17.61; H123 8.91 4.85 16.78; H124 8.69 6.72 16.47; H125 8.69 7.08 18.95; H126 7.10 7.48 20.81; H127 4.75 6.70 20.63; H128 4.00 5.55 18.55; H129 5.55 5.23 16.69", "saddle 2": "Si57 7.97 6.43 13.03; N61 8.94 5.19 13.83; N70 6.79 6.48 14.24; Si76 7.65 5.15 15.03; O78 6.69 3.82 15.02; N106 9.04 3.05 16.39; H107 8.21 2.79 16.93; H108 9.04 2.46 15.56; N116 8.07 5.73 16.62; C117 7.27 5.43 17.74; C118 7.86 5.05 18.95; C119 7.07 4.76 20.05; C120 5.68 4.83 19.97; C121 5.09 5.21 18.77; C122 5.88 5.51 17.66; H123 9.84 2.74 16.95; H124 9.05 5.52 16.81; H125 8.94 4.99 19.01; H126 7.55 4.47 20.98; H127 5.07 4.59 20.83; H128 4.01 5.25 18.67; H129 5.39 5.80 16.73", "the path's end": "Si57 8.00 6.42 13.04; N61 8.98 5.15 13.76; N70 6.87 6.47 14.30; Si76 7.70 5.06 14.96; O78 6.74 3.75 14.82; N106 10.57 3.88 18.10; H107 10.33 3.93 19.09; H108 10.43 2.91 17.83; N116 8.23 5.26 16.57; C117 7.40 5.70 17.60; C118 7.95 6.20 18.80; C119 7.13 6.67 19.81; C120 5.74 6.67 19.67; C121 5.19 6.19 18.49; C122 6.00 5.71 17.46; H123 11.57 4.04 18.04; H124 9.18 5.02 16.88; H125 9.03 6.22 18.90; H126 7.58 7.04 20.72; H127 5.10 7.04 20.47; H128 4.11 6.16 18.35; H129 5.53 5.33 16.56"}, "notes_on_the_results": {"doubts": ["The path's start lies 0.95 eV above the adsorbed complex. No path up to it was converged, so a higher saddle may lie there. Or a much easier way may start from that complex."]}, "run_times": ["search for the step's paths with the learned potential PET-MAD and D3(BJ) (129 atoms): 6,333 s on 16 vCPUs (AMD EPYC).", "first guesses at the step's saddles with the learned potential PET-MAD and D3(BJ) (129 atoms): 461 s on 16 vCPUs (AMD EPYC).", "searches for saddles and their ends with a learned potential, and not DFT, 3 runs (129 atoms): 32 to 165 s each on one shared H100.", "turning groups about their bonds, with no energies: 2 s on 4 vCPUs (AMD EPYC).", "relaxations with a learned potential, and not DFT, 2 runs (125 to 129 atoms): 26 to 31 s each on one shared H100.", "checks of the proposed structures with the learned potential PET-MAD and D3(BJ), 2 runs (129 atoms): 71 to 1,011 s each on 8 vCPUs (AMD EPYC).", "r²SCAN+rVV10 relaxation in VASP, with the learned potential PET-MAD choosing the steps, 10 runs (115 to 129 atoms): 236 to 820 s each on 32 vCPUs (AMD EPYC).", "r²SCAN+rVV10 single point in VASP, after a rough start in RPBE, 17 runs (115 to 129 atoms): 245 to 795 s each on 32 vCPUs (AMD EPYC, Intel Xeon).", "r²SCAN+rVV10 relaxation of a molecule in VASP, with the learned potential PET-MAD choosing the steps, 2 runs (4 to 14 atoms): 157 to 911 s each on 8 vCPUs (AMD EPYC).", "r²SCAN+rVV10 single point of a molecule in VASP, after a rough start in RPBE, 2 runs (4 to 14 atoms): 154 to 157 s each on 8 vCPUs (AMD EPYC).", "r²SCAN+rVV10 search for saddles and their ends in VASP, with the learned potential PET-MAD choosing the steps, 2 runs (129 atoms): 5,125 to 12,973 s each on 32 vCPUs (AMD EPYC, Intel Xeon).", "search for the lowest product with the learned potential PET-MAD and D3(BJ) (129 atoms): 1,042 s on 16 vCPUs (AMD EPYC).", "rev-vdW-DF2 single point in VASP, after a rough start in RPBE, 7 runs (115 to 129 atoms): 260 to 660 s each on 16 vCPUs (AMD EPYC, Intel Xeon).", "RPBE single point in VASP, after a rough start in RPBE, 7 runs (115 to 129 atoms): 196 to 555 s each on 16 vCPUs (AMD EPYC, Intel Xeon).", "HSE06-D3(BJ) single point in VASP, after a rough start in RPBE, 7 runs (115 to 129 atoms): 279 to 440 s each on 32 vCPUs (AMD EPYC, Intel Xeon).", "rev-vdW-DF2 single point of a molecule in VASP, after a rough start in RPBE, 2 runs (4 to 14 atoms): 27 to 337 s each on 8 vCPUs (AMD EPYC).", "RPBE single point of a molecule in VASP, after a rough start in RPBE, 2 runs (4 to 14 atoms): 34 to 141 s each on 8 vCPUs (AMD EPYC).", "HSE06-D3(BJ) single point of a molecule in VASP, after a rough start in RPBE, 2 runs (4 to 14 atoms): 24 to 76 s each on 8 vCPUs (AMD EPYC).", "r²SCAN+rVV10 force constants by finite differences in VASP, 6 runs (115 to 129 atoms): 3,309 to 5,886 s each on 32 vCPUs (AMD EPYC).", "r²SCAN+rVV10 force constants by finite differences in VASP, 2 runs (4 to 14 atoms): 1,191 to 1,486 s each on 8 vCPUs (AMD EPYC)."]}